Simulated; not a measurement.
{"formula": "Zr", "space_group": "P6_3/mmc", "property": "surface energy and work function", "of": {"face": "(1 0 -1 2)", "termination": "Zr, with 2 Zr at 0.41 Å beneath it as cut"}, "method": {"name": "r²SCAN on a slab", "program": "dft", "known_error": "In our r²SCAN tests, work functions were 0.2 eV too low on average and up to 0.7 (37 faces of 16 crystals), and five elements' mean surface energies within 21% of measurement; compounds' are untested."}, "notes": ["The surface stress is rough: in our test on one face of a metal, it went from 0.8 to 1.9 N/m with the mesh and the thickness.", "The cut breaks 36.6 Zr–Zr (3.20 to 3.24 Å) bonds per nm², for the two new faces together.", "The slab is bare and stoichiometric. A learned potential (PET-OMat) chose its cut and starting positions, from which r²SCAN relaxed it. A reconstruction may have been missed, and no other thickness was tried.", "The remaining notes are on the crystal's structure and ground state.", "A crystal with this formula and space group has been made, but this one began from another, predicted structure, and needn't have the same arrangement of atoms."], "values": {"surface_energy_J_per_m2": 1.58, "work_function_eV": 3.96, "tensile_surface_stress_averaged_over_directions_N_per_m": 1.5, "outer_atoms_move_out_from_slab_middle_A": {"Zr": -0.15}}, "measured": ["Measured on Zr (α (hcp), P63/mmc): mean surface energy 1.9 J/m².", "Measured on Zr (α, P63/mmc): work function 4.05 eV."], "structure": {"cell": {"a": 3.243, "c": 10.363}, "sites": [["Zr", "2a", 0, 0, 0], ["Zr", "2c", "1/3", "2/3", 0.25]], "relaxed_in": "r²SCAN", "starting_structure": "a calculated one from the Alexandria database", "slab": {"atoms": 24, "thickness_A": 14.8, "surface_cell": {"a": 3.24, "b": 11.79, "gamma": 90.0}}}, "ground_state": {"method": "r²SCAN", "program": "dft", "energy_above_hull_meV_per_atom": 68, "magnetic_order": "none"}, "notes_on_the_results": {"notes": ["The remaining notes are on the crystal's structure and ground state.", "Another structure of this formula, a measured one (COD 9008523) in space group P6_3/mmc too but with its atoms arranged differently, lies 56 meV per atom below the crystal."]}, "run_times": {"this_property": ["The learned potential PET-OMat, first guess at the structure, which DFT may not use (4 atoms): 8 s on 4 vCPUs (Intel Xeon).", "The learned potential PET-OMat, screening and relaxations of candidate slabs, 3 runs (at most 112 atoms): from 27 s (1 face) to 3.9 min (14 faces) on 16 vCPUs, summing to 5.4 min.", "r²SCAN relaxation in a fixed cell, 4 runs (cell with vacuum): from 10 s (8 atoms, 144 k-points, 5 steps) to 59 s (24 atoms, 48 k-points, 7 steps) on 16 vCPUs (AMD EPYC), summing to 3.0 min.", "r²SCAN single point, 3 runs (24 atoms, cell with vacuum): from 33 s (85 k-points) to 51 s (102 k-points) on 16 vCPUs (AMD EPYC), summing to 2.1 min.", "r²SCAN single point, 4 runs: from 7 s (4 atoms, 2,023 k-points) to 40 s (4 atoms, 2,295 k-points) on 4 vCPUs (AMD EPYC), summing to 95 s.", "Together these used 2.9 vCPU-hours.", "These runs were for 4 cuts of its faces together."]}}